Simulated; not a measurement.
{"formula": "Ta12WO33", "space_group": "C2", "property": "Seebeck coefficient against doping and temperature", "of": {"carriers": "holes"}, "method": {"name": "Boltzmann equation at a constant relaxation time, on HSE06's bands with spin–orbit coupling, as our own script fitted them to its levels and r²SCAN's", "program": "The DFT code and BoltzTraP2 26.3.1", "known_error": "In our only tests with gaps over 1 eV in r²SCAN, on three oxides and TiCoSb, whose gaps reach 2.2 eV, it fell short of all 14 measured coefficients, typically by a third. Our checks add no k-points between the lines that a note describes, so a value can occasionally be off by several times what they show, above all where many bands cross near an edge, as in a supercell."}, "notes": ["Each mass is that of one parabolic band with as many holes and the same conductivity or Seebeck coefficient.", "While one sign of carrier conducts, the coefficient depends on how the relaxation time changes with energy, and not on its length. The second set of values has scattering in proportion to the density of states, which in doped crystals missed measurements by more, nearly always falling short, and sometimes had the wrong sign.", "The highest power factor is sought among the dopings of 10¹⁷ to 10²¹ per cm³ that give the coefficient the carriers' own sign, and leave the Fermi level within 0.5 eV of the gap.", "Doping only moves the Fermi level in the static crystal's bands, which is crude at 10²¹ per cm³. Phonon drag and polarons are left out, and whether the crystal can be so doped or so heated isn't calculated.", "The remaining notes are on the crystal's structure and ground state.", "The gap in r²SCAN is typically 20 to 30% too narrow, by our tests."], "caution": "Some of these results are doubtful; see the notes after them.", "values": {"net_doping_per_cm3": [1e+18, 1e+19, 1e+20, 1e+21], "seebeck_coefficient_microvolt_per_K": {"300 K": [698, 500, 300, 77], "600 K": [723, 524, 323, 92], "900 K": [732, 533, 333, 112]}, "seebeck_coefficient_with_scattering_by_density_of_states_microvolt_per_K": {"300 K": [776, 577, 376, 116], "600 K": [766, 568, 365, 110], "900 K": [752, 553, 351, 110]}, "seebeck_coefficient_by_axis_microvolt_per_K": {"best conducting": {"300 K": [698, 500, 300, 77], "600 K": [722, 524, 323, 91], "900 K": [731, 532, 331, 110]}, "second": {"300 K": [null, null, null, null], "600 K": [null, null, null, null], "900 K": [null, null, null, null]}, "third": {"300 K": [null, null, null, null], "600 K": [null, null, null, null], "900 K": [null, null, null, null]}}, "conductivity_over_relaxation_time_1e18_per_ohm_m_s": {"300 K": [0.0023, 0.023, 0.23, 3.2], "600 K": [0.0028, 0.028, 0.28, 3.4], "900 K": [0.003, 0.03, 0.3, 3.1]}, "conductivity_over_relaxation_time_by_axis_1e18_per_ohm_m_s": {"best conducting": {"300 K": [0.0069, 0.069, 0.7, 9.7], "600 K": [0.0084, 0.084, 0.85, 10], "900 K": [0.0089, 0.089, 0.9, 9.4]}, "second": {"300 K": [null, null, null, null], "600 K": [null, null, null, null], "900 K": [null, null, null, null]}, "third": {"300 K": [null, null, null, null], "600 K": [null, null, null, null], "900 K": [null, null, null, null]}}, "fermi_level_below_the_valence_band_top_eV": {"300 K": [-0.16, -0.1, -0.04, 0.07], "600 K": [-0.34, -0.23, -0.1, 0.08], "900 K": [-0.53, -0.35, -0.17, 0.08]}, "conductivity_mass_in_electron_masses": {"300 K": [12, 12, 12, 8.8], "600 K": [10, 10, 9.9, 8.3], "900 K": [9.5, 9.5, 9.4, 8.9]}, "seebeck_mass_in_electron_masses": {"300 K": [4.9, 4.9, 4.7, 2.7], "600 K": [3.0, 2.9, 2.8, 1.6], "900 K": [2.1, 2.1, 2.0, 1.4]}, "highest_power_factor_over_relaxation_time_1e10_W_per_m_K2_s": {"300 K": 3.1, "600 K": 4.6, "900 K": 5.3}, "doping_at_that_power_factor_per_cm3": {"300 K": 4e+20, "600 K": 4e+20, "900 K": 5e+20}, "seebeck_coefficient_at_that_power_factor_microvolt_per_K": {"300 K": 170, "600 K": 184, "900 K": 192}, "gap_of_these_bands_eV": 3.74}, "structure": {"cell": {"a": 22.39, "b": 3.821, "c": 17.808, "beta": 123.43}, "sites": [["Ta", "4c", 0.0348, -0.001, 0.2861], ["Ta", "4c", 0.0831, 0.0014, 0.6192], ["Ta", "4c", 0.1306, 0.4962, 0.2325], ["Ta", "4c", 0.1339, 0.0076, 0.9549], ["Ta", "4c", 0.2015, 1, 0.5261], ["Ta", "4c", 0.2473, 0.5043, 0.1374], ["W", "2a", 0, 0.7537, 0], ["O", "2b", 0, 0.0017, 0.5], ["O", "4c", 0.0242, 1, 0.6737], ["O", "4c", 0.0341, 0.4984, 0.0986], ["O", "4c", 0.0492, 0.0017, 0.8442], ["O", "4c", 0.0504, 0.4991, 0.2696], ["O", "4c", 0.0721, 0.0049, 0.0132], ["O", "4c", 0.0899, 0.5013, 0.631], ["O", "4c", 0.1058, 0.9982, 0.2309], ["O", "4c", 0.1224, -0.0005, 0.4029], ["O", "4c", 0.1473, 1.0006, 0.5739], ["O", "4c", 0.1493, 0.5053, 0.9905], ["O", "4c", 0.1751, 0.0027, 0.7498], ["O", "4c", 0.1788, 0.5026, 0.1752], ["O", "4c", 0.197, 0.0043, 0.9183], ["O", "4c", 0.2075, 0.4991, 0.3493], ["O", "4c", 0.2218, 0.4998, 0.5188], ["O", "4c", 0.2233, 0.0045, 0.1014]], "relaxed_in": "r²SCAN", "starting_structure": "a guess, made by putting other elements into another crystal's structure, and relaxing or resizing it with learned potentials"}, "ground_state": {"method": "r²SCAN", "program": "dft", "energy_above_hull_meV_per_atom": 0, "magnetic_order": "none"}, "notes_on_the_results": {"notes": ["The holes are so heavy that they may hop rather than move in bands, which the calculation assumes.", "The bands are r²SCAN's, corrected by a fit to HSE06's own levels at 36 k-points. Near the edges the fit misses a point that is left out of it by about 2 meV, on average.", "The bands have a gap of 3.74 eV, against a gap of 2.79 eV in r²SCAN with spin–orbit coupling.", "The sums count the calculated bands' states within 1.2 eV of the band edges, with BoltzTraP2's limit on the Fermi function's argument (fd._FD_XMAX) set to 60. For the second set, our script finds the mean squared velocity at each energy in bins of 0.005 meV, on up to eight randomly shifted k-meshes.", "BoltzTraP2 interpolated the bands from 375 k-points that symmetry leaves distinct, and misses further points near the edges by about 2 meV. The crystal's lattice planes lie up to 14.9 Å apart, so each k-point near a band edge was put on a line of 16 across the zone, at right angles to those planes. As a check, the sums were repeated with lines of half as many, and with a Fourier series that is smoother from one line to the next, each time with other random shifts. That changes the given tables of Seebeck coefficients and conductivities by 5% or less, with a coefficient's size taken as at least 86 μV/K and at most 500. Any that it changes by over 5%, or doesn't give, is null, as is an axis's coefficient wherever its conductivity is. So is any mass or power factor that rests on one, or itself changes by over 10%, or whose best doping isn't settled. The values along an axis are null wherever it conducts under 2% as well as the best, since the fit's errors of a few meV can exceed the bands' own dispersion along it.", "The values without an axis are for grains of all orientations side by side. In so low a symmetry the axes are the conductivity's principal ones, which are found anew at each doping and temperature. It can conduct under 5% as well along the second and along the third as it does at best, so the coefficient there is of little use."]}, "run_times": {"this_property": ["r²SCAN+SOC single point with band energies, 7 runs (46 atoms, 24 k-points): from 35 s (bands at 6 k-points) to 3.5 min (bands at 28 k-points) on 16 vCPUs, summing to 13 min.", "Gaussian-process model of a hybrid's correction to the bands, 3 runs: 2 to 3 s each on 4 vCPUs, summing to 7 s.", "HSE06+SOC single point with band energies, 5 runs (46 atoms, 12 k-points, bands at 6 k-points, light settings): 24 to 66 min each on 8 vCPUs (Intel Xeon), summing to 3.8 h.", "r²SCAN+SOC single point with band energies, 8 runs (46 atoms, 24 k-points): from 2.0 min to 12 min (both of those: bands at 38 k-points) on 16 vCPUs (Intel Xeon), summing to 50 min.", "BoltzTraP2, band interpolation and Boltzmann transport, 3 runs (46 atoms, 48 bands): from 34 s (194 irreducible k-points) to 53 s (375 irreducible k-points) on 4 vCPUs (AMD EPYC), summing to 2.2 min.", "Together these used 47 vCPU-hours."]}}